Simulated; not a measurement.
{"material": "amorphous SiO₂/largely crystalline HfO₂ with an oxide layer of 50% Mg and 50% Ti", "family": "dipole layers between amorphous silica and largely crystalline hafnia", "design": {"dopant": "Mg", "codopant": "Ti", "share": 50}, "added_cations_1e14_per_cm2": {"Mg": 3.63, "Ti": 3.63}, "method": "Learned potentials made this structure. NEP89 quenched the two films, and PET-MAD relaxed them, and then, with every mass set to 25 u, melted the middle of the stack at 5000 K, held it at 3200 K for 4.5 ps, cooled it to 1400 K in 9 ps and then to 100 K, and relaxed it. r²SCAN at 500 eV (PAW, Γ point, dipole correction) then relaxed it for up to 12 steps, towards 0.12 eV/Å. Atoms tagged 0 stayed where the potentials put them, and those tagged 2 moved as one body. The undoped stacks' and crystalline oxides' values were calculated beforehand in the DFT code, with the same PAW files. A threshold shift is the vacuum step of a blank, which is the same stack with a layer of HfO₂, less this stack's.", "check_against_measurements": "This method missed its check: for six elements, differences between mean shifts were 0.32 V off, where 0.25 was allowed and predicting no change gives 0.44. That supports a large change's direction, and not its size. The other quantities are unchecked. Measured with Ti alone, in other stacks: about +0.25 V for 1 nm of its oxide (Maeng et al., Applied Physics Letters 96, 082905, 2010).", "limits": "There is no silicon channel, gate metal or fixed charge, and the layer was put at the interface by hand. The potentials have no explicit long-range electrostatics. PET-MAD's energies favour large dipoles more than r²SCAN's do, so it probably exaggerates differences between layers. The slab's free faces can set its gap. The melt's height is fixed by an assumed volume for each oxide, which the added thickness mostly repeats.", "note": "This is one small glass. Its step scatters from glass to glass by 0.6 to 1.2 V, depending on the layer, so only the mean of many is a prediction. A state's shares are as the DFT code divides it among the atoms, and another division would give other shares.", "zero_of_the_shifts": "The blank only adds HfO₂ to HfO₂, which should shift nothing, yet its vacuum step lies 0.26 ± 0.05 V from that of the stack with no layer, for an unknown cause. So the zero of these shifts is unsure by about that much, and those from the blank were mostly more negative than the measured ones. This layer's mean shift is negative from the blank and positive from the stack with no layer, so the calculation doesn't show which way it moves a threshold.", "threshold_shift_of_all_cells_V": {"mean": -0.203, "standard_error": 0.084, "cells": 128, "mean_from_the_stack_with_no_layer": 0.062}, "r2SCAN": {"vacuum_step_hafnia_less_silica_eV": -0.933, "slab_gap_eV": 3.514, "highest_filled_state_shares": {"O": 0.95, "Si": 0.0, "Hf": 0.04, "Mg": 0.0, "Ti": 0.0}, "lowest_empty_state_shares": {"O": 0.22, "Si": 0.01, "Hf": 0.04, "Mg": 0.0, "Ti": 0.73}, "threshold_shift_V": -0.463, "largest_force_left_eV_per_angstrom": 0.096, "dopants": {"Mg": {"effective_coordination_number": 4.53, "oxygen_bond_angstrom": 2.045, "share_of_its_oxygens_on_Si": 0.11, "share_of_its_oxygens_on_Hf": 0.89}, "Ti": {"effective_coordination_number": 4.26, "oxygen_bond_angstrom": 1.871, "share_of_its_oxygens_on_Si": 0.44, "share_of_its_oxygens_on_Hf": 0.56}}, "Si_O_Si_bridges": 42, "oxygens_on_one_Si": 12, "O_O_bonds": 0}, "structure_from_the_learned_potentials": {"cell_angstrom": [10.5, 10.5, 28.0], "elements": "O O Si O Si O O O O O Si Si O O O O O O O Si O O Si O O O O O Si O O O O Si O Si O Si O O Si O O O Si O O O Si O Si Si Si Si Si O O O O O O O O O Si Si Si Si O Si O Si O O O Hf O O O O O O O Hf Hf O O O O O Hf Hf O O O O O O Hf Hf O O Hf O Hf O O Hf Hf O Hf Hf O O Hf O Hf O O Hf O O O O O O Hf O Hf O O Hf O O O Hf O Hf Hf O O Hf Hf O Mg O Ti Ti O O O Mg Ti Ti O O O Mg O O Mg O O O", "tags": "11101100100001111100010011001010101110101001101101000000001100000111111121221212111222211121221111211111122112211222122221212222112211121122211211111111111111111111", "positions_angstrom": [[0.6, 2.255, 14.892], [10.281, 4.499, 9.349], [2.334, 0.293, 9.244], [2.556, 7.418, 8.481], [0.145, 1.042, 13.901], [6.529, 0.09, 14.523], [2.048, 0.667, 7.654], [3.734, 3.728, 5.72], [1.208, 9.613, 9.636], [0.396, 8.59, 7.436], [4.088, 7.032, 8.13], [5.14, 9.681, 6.601], [4.251, 5.845, 7.043], [6.368, 8.708, 17.569], [7.66, 9.647, 12.368], [8.843, 4.147, 11.531], [0.3, 7.246, 9.668], [0.73, 8.457, 12.044], [7.866, 5.01, 7.331], [4.957, 4.532, 6.405], [5.914, 10.472, 7.803], [8.206, 0.031, 9.09], [1.022, 4.642, 8.294], [4.654, 8.32, 7.34], [7.391, 2.109, 10.698], [6.584, 8.826, 10.03], [7.579, 8.41, 7.632], [7.849, 2.363, 8.07], [0.662, 1.924, 10.992], [9.134, 9.117, 5.559], [0.837, 3.45, 11.496], [1.551, 3.405, 7.382], [7.057, 4.409, 9.648], [1.189, 8.236, 8.784], [8.782, 7.701, 11.112], [10.34, 7.435, 11.201], [7.968, 5.423, 14.277], [7.139, 3.821, 8.15], [2.83, 7.062, 11.22], [9.204, 5.132, 5.188], [3.338, 5.729, 10.404], [6.347, 9.361, 5.526], [3.873, 10.435, 5.928], [2.259, 5.027, 9.357], [7.334, 8.368, 11.413], [7.524, 7.031, 5.445], [3.789, 4.631, 11.5], [1.95, 1.609, 10.08], [2.306, 0.413, 6.07], [3.5, 9.99, 10.041], [7.704, 5.474, 5.783], [7.001, 9.549, 8.626], [0.225, 5.644, 5.576], [2.143, 3.384, 5.84], [7.676, 8.526, 6.006], [5.615, 3.677, 7.621], [6.231, 4.824, 5.376], [2.024, 1.841, 5.337], [4.586, 6.353, 9.517], [9.866, 1.756, 10.018], [0.423, 7.21, 5.12], [0.58, 5.734, 7.17], [1.295, 9.807, 5.404], [1.266, 4.502, 5.011], [0.193, 8.676, 5.844], [3.934, 4.102, 13.044], [10.28, 4.539, 10.985], [8.342, 1.579, 9.467], [0.178, 5.918, 11.831], [7.35, 3.712, 11.069], [6.423, 4.277, 12.221], [7.961, 10.205, 13.858], [9.028, 6.925, 21.154], [0.11, 2.983, 19.244], [7.278, 9.678, 22.928], [5.531, 8.389, 22.548], [3.856, 8.138, 16.296], [2.033, 4.406, 20.964], [1.634, 7.692, 18.271], [3.782, 1.995, 22.987], [0.276, 5.516, 19.209], [3.037, 9.376, 12.978], [3.779, 3.075, 15.827], [9.035, 3.147, 22.552], [0.28, 0.562, 21.454], [5.536, 4.397, 20.968], [0.284, 1.996, 22.981], [1.351, 10.275, 17.064], [0.296, 0.208, 19.332], [4.98, 5.758, 17.041], [9.029, 8.39, 22.547], [0.339, 6.57, 17.123], [3.776, 9.68, 22.922], [7.28, 7.238, 22.975], [3.689, 0.472, 19.314], [9.088, 0.35, 17.082], [1.827, 2.7, 17.47], [6.746, 2.584, 15.697], [7.28, 5.806, 21.448], [5.634, 9.22, 15.843], [7.3, 5.683, 19.332], [3.73, 5.268, 19.319], [5.422, 9.919, 18.863], [9.007, 0.964, 13.831], [2.174, 9.527, 18.839], [3.777, 7.24, 22.974], [3.78, 4.435, 22.92], [1.803, 4.175, 18.907], [0.235, 1.501, 17.758], [0.276, 9.681, 22.919], [3.779, 5.809, 21.448], [8.971, 4.276, 18.794], [6.97, 3.254, 18.516], [7.284, 1.993, 22.989], [3.781, 0.562, 21.46], [0.282, 4.436, 22.916], [1.886, 3.68, 15.62], [5.534, 9.648, 20.97], [2.031, 6.928, 21.15], [5.535, 3.144, 22.555], [2.033, 1.676, 21.166], [7.296, 0.37, 19.251], [5.53, 6.922, 21.158], [9.104, 5.498, 17.246], [2.028, 9.652, 20.964], [9.033, 4.401, 20.965], [2.033, 3.147, 22.55], [5.533, 1.672, 21.173], [4.999, 1.791, 15.038], [2.064, 5.266, 17.179], [9.031, 1.676, 21.168], [7.282, 0.559, 21.461], [9.193, 2.898, 17.16], [5.838, 7.427, 14.772], [9.607, 8.297, 17.565], [2.029, 8.392, 22.544], [3.972, 8.496, 18.973], [5.683, 4.81, 18.705], [0.279, 5.811, 21.442], [7.285, 4.434, 22.923], [9.024, 9.651, 20.968], [7.404, 1.67, 17.302], [2.463, 9.049, 14.92], [0.281, 7.24, 22.97], [1.297, 5.996, 13.693], [8.595, 9.109, 14.903], [4.412, 6.507, 15.335], [10.003, 9.302, 16.107], [0.382, 5.157, 15.286], [0.699, 10.179, 14.566], [5.647, 0.616, 17.079], [8.934, 9.653, 18.927], [6.596, 5.796, 13.343], [2.53, 8.868, 11.42], [4.848, 5.165, 13.981], [4.481, 2.605, 13.264], [6.518, 7.205, 12.146], [3.451, 6.874, 18.028], [0.66, 1.062, 12.353], [2.457, 4.333, 13.733], [9.004, 4.416, 15.58], [3.982, 10.432, 15.211], [0.719, 7.913, 15.609], [2.85, 7.036, 14.374]]}, "structure_after_r2SCAN": {"cell_angstrom": [10.5, 10.5, 28.0], "elements": "O O Si O Si O O O O O Si Si O O O O O O O Si O O Si O O O O O Si O O O O Si O Si O Si O O Si O O O Si O O O Si O Si Si Si Si Si O O O O O O O O O Si Si Si Si O Si O Si O O O Hf O O O O O O O Hf Hf O O O O O Hf Hf O O O O O O Hf Hf O O Hf O Hf O O Hf Hf O Hf Hf O O Hf O Hf O O Hf O O O O O O Hf O Hf O O Hf O O O Hf O Hf Hf O O Hf Hf O Mg O Ti Ti O O O Mg Ti Ti O O O Mg O O Mg O O O", "tags": "11101100100001111100010011001010101110101001101101000000001100000111111121221212111222211121221111211111122112211222122221212222112211121122211211111111111111111111", "positions_angstrom": [[0.206, 2.261, 14.834], [10.238, 4.513, 9.307], [2.322, 0.298, 9.242], [2.556, 7.418, 8.481], [-0.19, 1.056, 13.811], [6.175, 0.082, 14.41], [2.048, 0.667, 7.654], [3.734, 3.728, 5.72], [1.193, 9.616, 9.635], [0.396, 8.59, 7.436], [4.088, 7.032, 8.13], [5.14, 9.681, 6.601], [4.251, 5.845, 7.043], [5.94, 8.763, 17.464], [7.384, 9.634, 12.292], [8.789, 4.087, 11.536], [0.244, 7.269, 9.633], [0.661, 8.453, 11.996], [7.866, 5.01, 7.331], [4.957, 4.532, 6.405], [5.914, 10.472, 7.803], [8.201, 0.012, 9.112], [1.022, 4.642, 8.294], [4.654, 8.32, 7.34], [7.352, 2.069, 10.677], [6.489, 8.788, 9.958], [7.579, 8.41, 7.632], [7.849, 2.363, 8.07], [0.6, 1.95, 10.954], [9.134, 9.117, 5.559], [0.8, 3.482, 11.421], [1.551, 3.405, 7.382], [7.052, 4.396, 9.65], [1.189, 8.236, 8.784], [8.686, 7.748, 11.096], [10.241, 7.462, 11.15], [7.663, 5.486, 14.215], [7.139, 3.821, 8.15], [2.776, 7.065, 11.172], [9.204, 5.132, 5.188], [3.292, 5.735, 10.378], [6.347, 9.361, 5.526], [3.873, 10.435, 5.928], [2.235, 5.038, 9.325], [7.191, 8.329, 11.355], [7.524, 7.031, 5.445], [3.647, 4.61, 11.464], [1.919, 1.582, 10.112], [2.306, 0.413, 6.07], [3.492, 9.976, 9.995], [7.704, 5.474, 5.783], [7.001, 9.549, 8.626], [0.225, 5.644, 5.576], [2.143, 3.384, 5.84], [7.676, 8.526, 6.006], [5.615, 3.677, 7.621], [6.231, 4.824, 5.376], [2.024, 1.841, 5.337], [4.566, 6.33, 9.512], [9.848, 1.787, 9.936], [0.423, 7.21, 5.12], [0.58, 5.734, 7.17], [1.295, 9.807, 5.404], [1.266, 4.502, 5.011], [0.193, 8.676, 5.844], [3.615, 4.072, 13.001], [10.193, 4.533, 10.939], [8.317, 1.569, 9.453], [0.032, 5.933, 11.765], [7.29, 3.665, 11.068], [6.309, 4.191, 12.189], [7.626, 10.224, 13.772], [8.498, 6.97, 21.01], [-0.396, 3.04, 19.115], [6.749, 9.723, 22.783], [5.001, 8.434, 22.403], [3.468, 8.124, 16.154], [1.503, 4.45, 20.82], [1.179, 7.721, 18.145], [3.252, 2.04, 22.842], [-0.228, 5.574, 19.068], [2.925, 9.401, 12.905], [3.381, 3.055, 15.748], [8.505, 3.192, 22.408], [-0.25, 0.606, 21.309], [5.006, 4.442, 20.823], [-0.246, 2.041, 22.837], [0.844, 10.314, 16.949], [-0.215, 0.256, 19.199], [4.519, 5.752, 16.908], [8.499, 8.435, 22.402], [-0.122, 6.599, 16.998], [3.246, 9.725, 22.778], [6.75, 7.283, 22.83], [3.173, 0.522, 19.162], [8.626, 0.376, 16.958], [1.376, 2.737, 17.388], [6.332, 2.579, 15.555], [6.75, 5.851, 21.303], [5.247, 9.209, 15.714], [6.783, 5.721, 19.181], [3.218, 5.322, 19.183], [4.918, 9.98, 18.719], [8.675, 0.982, 13.699], [1.67, 9.56, 18.713], [3.248, 7.285, 22.829], [3.25, 4.48, 22.775], [1.308, 4.241, 18.785], [-0.249, 1.563, 17.645], [-0.254, 9.726, 22.774], [3.249, 5.854, 21.303], [8.466, 4.33, 18.65], [6.481, 3.292, 18.37], [6.754, 2.038, 22.844], [3.251, 0.606, 21.315], [-0.248, 4.481, 22.771], [1.506, 3.692, 15.545], [5.004, 9.693, 20.825], [1.501, 6.973, 21.005], [5.005, 3.189, 22.41], [1.503, 1.721, 21.021], [6.792, 0.427, 19.119], [5.0, 6.967, 21.013], [8.646, 5.521, 17.094], [1.498, 9.696, 20.82], [8.503, 4.446, 20.82], [1.503, 3.192, 22.406], [5.004, 1.718, 21.028], [4.589, 1.76, 14.964], [1.616, 5.303, 17.053], [8.501, 1.721, 21.024], [6.752, 0.604, 21.316], [8.713, 2.926, 17.034], [5.485, 7.432, 14.652], [9.184, 8.318, 17.435], [1.499, 8.437, 22.399], [3.489, 8.552, 18.8], [5.181, 4.82, 18.589], [-0.25, 5.856, 21.298], [6.755, 4.479, 22.778], [8.494, 9.696, 20.823], [6.951, 1.694, 17.179], [2.107, 9.019, 14.748], [-0.249, 7.285, 22.825], [0.947, 5.986, 13.644], [8.266, 9.138, 14.804], [4.058, 6.5, 15.2], [9.664, 9.346, 16.018], [-0.017, 5.14, 15.162], [0.365, 10.175, 14.428], [5.181, 0.651, 16.939], [8.419, 9.681, 18.765], [6.307, 5.757, 13.245], [2.472, 8.863, 11.352], [4.565, 5.116, 13.904], [4.109, 2.558, 13.174], [6.355, 7.147, 12.033], [2.984, 6.914, 17.862], [0.435, 1.118, 12.31], [2.141, 4.347, 13.67], [8.634, 4.383, 15.464], [3.577, 10.414, 15.128], [0.347, 7.923, 15.497], [2.502, 7.024, 14.225]]}, "run_times": ["melt and quench of 2 cells with the learned potential PET-MAD, 64 runs (164 atoms): 3,174 to 5,339 s each on 4 vCPUs (AMD EPYC, Intel Xeon).", "r²SCAN relaxation, 128 runs (164 atoms): 105 to 850 s each on 16 vCPUs (AMD EPYC, Intel Xeon).", "HSE06 single point, 4 runs (164 atoms): 424 to 1,184 s each on 16 vCPUs (AMD EPYC, Intel Xeon)."]}